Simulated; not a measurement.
{"formula": "MgAl2O4", "space_group": "Fd-3m", "property": "lattice thermal conductivity", "of": {"temperature_K": 600}, "method": {"name": "the phonons' Boltzmann equation with three-phonon, four-phonon and isotope scattering, and wave-like tunnelling between branches, on forces from r²SCAN", "program": "The DFT code, phono3py 4.13 and FourPhonon 1.3, with our own scripts for the force constants", "known_error": "In our test of r²SCAN near 300 K on 44 crystals that are bonded in three dimensions, it lay typically 13% above single crystals' measured values and 50% above polycrystals', and one in ten was off by a factor of 2."}, "notes": ["The crystal is taken as perfectly ordered, and any mixing of its elements on one kind of site, as in a solid solution, would usually lower the conductivity, and greatly if their masses differ widely.", "The conductivity is a mean over directions, for the perfect lattice as it is at 0 K, whether or not that survives to this temperature.", "The force constants were fitted to the forces in 44 randomly displaced supercells, with Born charges found by perturbation theory with r²SCAN.", "The strongest bonds set the cubic forces' share, which says little of a loosely held atom.", "The carriers' medians are weighted by the heat that each mode carries, and that of the free path needn't be the product of the other two. These medians follow whichever modes still carry the heat, so more scattering can raise them.", "Branches are counted from the lowest at each wavevector.", "The phonons' mesh has 729 wavevectors, and a listed mode's share of the heat is that of all its equivalent wavevectors together. The modes nearest Γ also stand for the longer waves that the mesh misses, so their shares, and those of the lowest frequencies, depend on the mesh.", "Tunnelling between branches is in the conductivity, and is left out of the shares of the heat and of the medians. Tunnelling isn't calculated again for any figure in grains, with one isotope or without four-phonon scattering.", "The grains' walls are taken to scatter every phonon.", "Wavevectors q are in the reciprocal axes of the conventional cell.", "The remaining notes are on the crystal's structure and ground state.", "The gap in r²SCAN is typically 20 to 30% too narrow, by our tests."], "values": {"conductivity_W_per_m_K": 15, "isotopically_pure_conductivity_W_per_m_K": 16, "conductivity_in_100_nm_grains_W_per_m_K": 11, "lattice_thermal_diffusivity_mm2_per_s": 4.0, "isochoric_heat_capacity_MJ_per_m3_K": 3.91, "heat_carriers": {"median_free_path_nm": 27, "median_speed_km_per_s": 5.6, "median_lifetime_ps": 4.5, "percent_of_heat_capacity_that_carries_half_the_heat": 1.1}, "frequency_below_which_heat_is_carried_cm-1": {"50%": 134, "90%": 421}, "percent_of_heat_by_frequency_cm-1": {"0 to 100": 35, "100 to 200": 38, "200 to 300": 9, "300 to 400": 6, "400 to 500": 5, "500 to 600": 4, "over 600": 1}, "percent_of_heat_by_branch": {"1": 24, "2": 30, "3": 24, "4": 1, "5": 1, "6": 2, "7 to 42": 18}, "modes_that_carry_the_most_heat": [{"branch": 3, "at": "q = (1/9, 1/9, 1/9)", "equivalent_wavevectors": 8, "frequency_cm-1": 84, "speed_km_per_s": 10, "lifetime_ps": 16, "percent_of_heat": 7.8}, {"branch": 3, "at": "q = (1/3, 1/9, 1/9)", "equivalent_wavevectors": 24, "frequency_cm-1": 147, "speed_km_per_s": 9.4, "lifetime_ps": 4.5, "percent_of_heat": 3.7}, {"branch": 2, "at": "q = (1/3, 1/9, 1/9)", "equivalent_wavevectors": 24, "frequency_cm-1": 91, "speed_km_per_s": 5.8, "lifetime_ps": 10, "percent_of_heat": 3.2}, {"branch": 1, "at": "q = (2/9, 0, 0)", "equivalent_wavevectors": 6, "frequency_cm-1": 60, "speed_km_per_s": 6.3, "lifetime_ps": 25, "percent_of_heat": 3.1}, {"branch": 2, "at": "q = (2/9, 0, 0)", "equivalent_wavevectors": 6, "frequency_cm-1": 60, "speed_km_per_s": 6.3, "lifetime_ps": 25, "percent_of_heat": 3.1}, {"branch": 1, "at": "q = (1/9, 1/9, 1/9)", "equivalent_wavevectors": 8, "frequency_cm-1": 40, "speed_km_per_s": 5.0, "lifetime_ps": 28, "percent_of_heat": 3.1}, {"branch": 2, "at": "q = (1/9, 1/9, 1/9)", "equivalent_wavevectors": 8, "frequency_cm-1": 40, "speed_km_per_s": 5.0, "lifetime_ps": 28, "percent_of_heat": 3.1}, {"branch": 1, "at": "q = (1/3, 1/9, 1/9)", "equivalent_wavevectors": 24, "frequency_cm-1": 82, "speed_km_per_s": 6.2, "lifetime_ps": 8.2, "percent_of_heat": 3.0}], "heat_capacity_weighted_anharmonic_linewidth_percent_of_frequency": 1.9, "cubic_forces_at_classical_thermal_displacements_percent_of_harmonic": 16, "four_phonon_percent_of_heat_carrying_phonons_scattering": 6, "tunnelling_percent_of_conductivity": 9}, "structure": {"origin_choice": 2, "cell": {"a": 8.084}, "sites": [["Mg", "8a", 0.125, 0.125, 0.125], ["Al", "16d", 0.5, 0.5, 0.5], ["O", "32e", 0.2636, 0.2636, 0.2636]], "relaxed_in": "r²SCAN", "starting_structure": "a measured one from the Crystallography Open Database"}, "measured": ["The measured thermal conductivity of the lattice is 19 W/(m K), on a single crystal (quoted by Sanghera et al., Materials, 2012).", "Defects scatter too, so a real sample's value tends to lie below a perfect crystal's."], "ground_state": {"method": "r²SCAN", "program": "dft", "energy_above_hull_meV_per_atom": 0, "magnetic_order": "none"}, "notes_on_the_results": {"notes": ["The conductivity would be 7% higher without four-phonon scattering, and unchanged in the relaxation-time approximation.", "Our own correction for the longest sound waves, which phono3py's mesh samples poorly, gives 11% of the conductivity.", "A separate calculation of its harmonic spectrum, by frozen waves, found no imaginary mode at its own wavevectors."]}, "run_times": {"this_property": ["Drawing of randomly displaced supercells: 1 s on 4 vCPUs (Intel Xeon).", "r²SCAN single point, 16 runs: from 8 s (42 atoms, 9 k-points) to 21 s (56 atoms, 9 k-points) on 4 vCPUs, summing to 3.8 min.", "r²SCAN single point, 32 runs: from 4 s (42 atoms, 18 k-points) to 17 s (70 atoms, 9 k-points) on 16 vCPUs, summing to 4.4 min.", "r²SCAN DFPT permittivity and Born charges with their ground state (14 atoms, 4×4×4 k-mesh, 4×4×4 k-mesh for the field's response in a reduced basis): 45 s on 4 vCPUs (Intel Xeon).", "phono3py and FourPhonon, phonon Boltzmann transport with three-phonon scattering and randomly sampled four-phonon processes, after a fit of force constants to given forces (14 atoms, 729 three-phonon q-points): 1.9 min on 16 vCPUs (AMD EPYC).", "Together these used 2.0 vCPU-hours."]}}